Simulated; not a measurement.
{"formula": "Ba2Ag6Zn3", "space_group": "P-62m", "property": "electric field gradients and quadrupole couplings", "method": {"name": "r²SCAN", "program": "dft", "known_error": "In our tests on 74 crystals, 83 quadrupole couplings of various elements lay typically 10% from the measured ones, and within 25% four times in five, though small ones can be far off."}, "notes": ["The gradients are for atoms at rest. Vzz is the tensor's principal value of largest size. A coupling is the size of eQVzz/h, for the isotope's tabulated quadrupole moment Q (Stone, IAEA, INDC(NDS)-0833, 2021). A site's number counts its element's sites in the structure's order."], "caution": "Some of these results are doubtful; see the notes after them.", "values": {"sites": {"Ba": {"Vzz_1e21_V_per_m2": 2.55, "asymmetry": 0.0, "isotope": "137Ba", "quadrupole_coupling_size_MHz": 14.5, "highest_NQR_line_MHz": 7.27}, "Ag1": {"Vzz_1e21_V_per_m2": -3.58, "asymmetry": 0.17}, "Ag2": {"Vzz_1e21_V_per_m2": -1.82, "asymmetry": 0.69}, "Zn": {"Vzz_1e21_V_per_m2": 3.68, "asymmetry": 0.77, "Vzz_axis": "at right angles to c", "isotope": "67Zn", "quadrupole_coupling_size_MHz": 10.8, "highest_NQR_line_MHz": 2.98}}}, "structure": {"cell": {"a": 8.122, "c": 4.491}, "sites": [["Ba", "2c", "1/3", "2/3", 0], ["Ag", "3f", 0.1968, 0, 0], ["Ag", "3g", 0.7149, 0, 0.5], ["Zn", "3g", 0.3679, 0, 0.5]], "relaxed_in": "r²SCAN", "starting_structure": "a calculated one from the Alexandria database"}, "ground_state": {"method": "r²SCAN", "program": "dft", "energy_above_hull_meV_per_atom": 90, "magnetic_order": "none"}, "notes_on_the_results": {"notes": ["At Zn, a coarser mesh of k-points changes the gradient by 5%.", "At Ba, Ag1 and Ag2, a coarser mesh of k-points may change the gradient by up to a quarter, or by 0.04 × 10²¹ V/m² where it is small."]}, "run_times": {"this_property": ["r²SCAN single point with electric field gradients (11 atoms, 896 k-points): 25 s on 16 vCPUs (Intel Xeon).", "r²SCAN single point with electric field gradients (11 atoms, 396 k-points): 67 s on 4 vCPUs (Intel Xeon).", "Together these used 11 vCPU-minutes."]}}